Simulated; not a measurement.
{"material": "amorphous SiO₂/largely crystalline HfO₂ with an oxide layer of Th", "family": "dipole layers between amorphous silica and largely crystalline hafnia", "design": {"dopant": "Th", "codopant": null, "share": 50}, "added_cations_1e14_per_cm2": {"Th": 7.26}, "method": "Learned potentials made this structure. NEP89 quenched the two films, and PET-MAD relaxed them, and then, with every mass set to 25 u, melted the middle of the stack at 5000 K, held it at 3200 K for 4.5 ps, cooled it to 1400 K in 9 ps and then to 100 K, and relaxed it. r²SCAN at 500 eV (PAW, Γ point, dipole correction) then relaxed it for up to 12 steps, towards 0.12 eV/Å. Atoms tagged 0 stayed where the potentials put them, and those tagged 2 moved as one body. The undoped stacks' and crystalline oxides' values were calculated beforehand in the DFT code, with the same PAW files. A threshold shift is the vacuum step of a blank, which is the same stack with a layer of HfO₂, less this stack's.", "check_against_measurements": "This method missed its check: for six elements, differences between mean shifts were 0.32 V off, where 0.25 was allowed and predicting no change gives 0.44. That supports a large change's direction, and not its size. The other quantities are unchecked. No measured shift was compared for Th.", "limits": "There is no silicon channel, gate metal or fixed charge, and the layer was put at the interface by hand. The potentials have no explicit long-range electrostatics. PET-MAD's energies favour large dipoles more than r²SCAN's do, so it probably exaggerates differences between layers. The slab's free faces can set its gap. The melt's height is fixed by an assumed volume for each oxide, which the added thickness mostly repeats.", "note": "This is one small glass. Its step scatters from glass to glass by 0.6 to 1.2 V, depending on the layer, so only the mean of many is a prediction. A state's shares are as the DFT code divides it among the atoms, and another division would give other shares.", "zero_of_the_shifts": "The blank only adds HfO₂ to HfO₂, which should shift nothing, yet its vacuum step lies 0.26 ± 0.05 V from that of the stack with no layer, for an unknown cause. So the zero of these shifts is unsure by about that much, and those from the blank were mostly more negative than the measured ones.", "threshold_shift_of_all_cells_V": {"mean": -0.469, "standard_error": 0.066, "cells": 127, "mean_from_the_stack_with_no_layer": -0.197}, "r2SCAN": {"vacuum_step_hafnia_less_silica_eV": -1.84, "slab_gap_eV": 4.203, "highest_filled_state_shares": {"O": 0.95, "Si": 0.0, "Hf": 0.02, "Th": 0.03}, "lowest_empty_state_shares": {"O": 0.39, "Si": 0.0, "Hf": 0.61, "Th": 0.0}, "threshold_shift_V": 0.418, "largest_force_left_eV_per_angstrom": 0.528, "dopants": {"Th": {"effective_coordination_number": 6.31, "oxygen_bond_angstrom": 2.387, "share_of_its_oxygens_on_Si": 0.44, "share_of_its_oxygens_on_Hf": 0.5}}, "Si_O_Si_bridges": 41, "oxygens_on_one_Si": 14, "O_O_bonds": 0}, "structure_from_the_learned_potentials": {"cell_angstrom": [10.5, 10.5, 30.0], "elements": "O O Si O O O O O O Si Si O Si Si Si O O O Si O O O Si O O O Si Si O O Si O O O Si O Si O O Si O O O O O Si O Si O Si Si O O Si Si Si O O O O O Si O O O O Si Si O O O O Hf Hf O Hf O O Hf O Hf O O Hf Hf O Hf O Hf O O O O O O Hf O O O O O Hf O Hf O O Hf Hf O O Hf O O O O O O O O O Hf O O O O Hf O O Hf Hf Hf O O Hf O Hf Hf O O O O O Hf O Th O O Th O O O O O O Th O O O O Th O Th O O Th Th O Th", "tags": "100001000111110101000100000111101001000111011101100111001001000100101010111212121111222121222211111122111121212122212122121122121111222222221122111111111111111111111111", "positions_angstrom": [[5.272, 4.15, 10.446], [2.27, 1.735, 8.663], [4.449, 5.534, 6.465], [8.019, 7.15, 5.472], [8.524, 3.012, 6.697], [0.41, 4.672, 10.762], [5.318, 6.712, 5.724], [0.569, 9.319, 8.913], [6.514, 10.289, 7.963], [2.897, 0.801, 9.814], [1.899, 7.008, 12.55], [5.794, 8.621, 9.974], [0.395, 2.083, 15.194], [2.613, 10.018, 12.24], [6.81, 8.898, 8.78], [7.859, 1.383, 12.704], [5.598, 1.404, 6.1], [8.331, 9.042, 9.409], [6.651, 0.181, 6.365], [6.735, 7.722, 7.67], [9.37, 0.597, 8.116], [4.921, 0.7, 18.785], [8.494, 4.187, 7.81], [1.124, 5.967, 8.588], [9.398, 8.479, 7.163], [2.342, 7.92, 7.441], [1.857, 1.486, 7.075], [9.654, 3.696, 10.564], [5.3, 7.267, 12.195], [2.859, 6.55, 13.782], [9.467, 1.29, 12.441], [7.057, 4.287, 8.51], [7.764, 9.829, 14.535], [2.818, 5.676, 6.371], [5.484, 4.293, 8.855], [4.02, 1.764, 10.473], [4.62, 2.615, 6.598], [8.17, 0.663, 5.928], [8.886, 5.684, 7.393], [5.441, 8.722, 11.546], [1.752, 8.664, 12.629], [3.739, 3.328, 12.524], [1.88, 10.378, 6.843], [6.608, 9.606, 12.257], [1.502, 3.276, 14.953], [1.67, 5.348, 10.036], [4.791, 5.529, 8.06], [3.92, 3.347, 10.939], [4.052, 9.528, 11.72], [1.972, 9.331, 8.076], [1.638, 6.504, 7.122], [9.832, 2.176, 11.117], [0.423, 6.538, 13.029], [8.35, 5.049, 13.175], [9.27, 1.555, 6.793], [6.573, 7.714, 6.05], [2.2, 6.552, 11.023], [0.367, 1.914, 6.516], [4.869, 4.063, 5.865], [5.713, 0.893, 14.17], [4.868, 2.918, 8.199], [9.285, 6.987, 6.511], [3.149, 9.836, 9.068], [9.456, 4.731, 14.38], [9.59, 3.572, 8.838], [6.321, 9.27, 5.578], [6.955, 0.23, 13.384], [9.541, 9.507, 8.419], [1.934, 0.398, 11.072], [3.066, 2.214, 6.278], [2.795, 4.182, 10.051], [0.346, 6.641, 6.12], [4.835, 4.617, 20.431], [8.331, 4.362, 20.406], [10.08, 3.201, 20.495], [3.092, 0.811, 22.99], [6.606, 0.625, 20.84], [8.342, 9.903, 22.512], [4.849, 9.927, 20.418], [6.591, 7.498, 24.525], [1.379, 4.302, 20.397], [6.407, 8.589, 20.485], [9.974, 5.797, 20.766], [6.598, 2.014, 18.936], [10.092, 6.059, 23.002], [3.088, 4.685, 24.475], [8.346, 3.394, 24.098], [1.3, 5.666, 18.944], [4.844, 8.646, 24.096], [0.898, 8.124, 19.385], [1.344, 7.175, 22.709], [4.841, 1.929, 22.705], [4.843, 7.177, 22.707], [3.09, 9.935, 24.458], [10.116, 0.136, 20.642], [8.187, 9.797, 20.358], [4.999, 3.467, 18.708], [6.659, 2.204, 16.866], [4.9, 8.375, 15.115], [3.374, 8.585, 20.128], [10.091, 7.497, 24.524], [3.092, 6.058, 23.002], [3.152, 0.56, 20.891], [2.805, 7.046, 18.822], [3.071, 5.789, 20.85], [3.175, 3.253, 20.432], [6.591, 6.061, 22.999], [3.179, 2.027, 18.749], [10.096, 2.244, 24.518], [1.408, 3.081, 18.67], [8.342, 8.649, 24.096], [2.788, 8.459, 17.451], [8.347, 4.653, 22.519], [1.346, 1.929, 22.7], [1.338, 9.9, 22.511], [6.605, 3.299, 20.578], [6.594, 9.941, 24.468], [8.108, 5.687, 18.809], [4.848, 9.902, 22.512], [10.097, 4.687, 24.476], [1.561, 9.763, 20.331], [3.092, 2.241, 24.525], [6.551, 5.85, 20.863], [8.318, 3.193, 18.613], [4.838, 4.651, 22.519], [4.842, 3.394, 24.1], [6.173, 8.489, 17.743], [6.593, 4.688, 24.47], [4.41, 4.65, 17.046], [6.668, 7.141, 19.091], [9.999, 6.67, 18.871], [8.619, 8.158, 19.27], [8.341, 7.178, 22.707], [10.094, 0.81, 22.992], [6.592, 2.247, 24.521], [1.342, 8.644, 24.096], [6.592, 0.812, 22.993], [3.095, 7.495, 24.528], [10.092, 9.939, 24.467], [8.344, 1.928, 22.705], [3.929, 0.366, 16.099], [8.087, 0.503, 18.74], [1.345, 3.393, 24.098], [1.342, 4.649, 22.516], [3.741, 2.269, 14.564], [8.117, 6.686, 13.142], [4.76, 6.093, 18.859], [2.43, 9.315, 15.559], [9.82, 10.214, 12.347], [10.171, 1.885, 13.765], [4.355, 4.431, 15.037], [1.028, 0.724, 15.808], [9.823, 2.611, 16.339], [3.457, 2.816, 16.912], [7.992, 4.116, 16.307], [9.941, 5.793, 16.96], [2.845, 5.86, 16.912], [6.226, 5.494, 16.529], [0.425, 7.987, 15.246], [5.973, 10.089, 16.288], [2.722, 0.337, 13.612], [5.333, 6.354, 14.172], [8.595, 4.384, 11.67], [7.012, 4.537, 13.981], [9.515, 8.407, 13.549], [0.973, 5.6, 15.315], [1.699, 0.506, 18.766], [10.166, 1.745, 18.572]]}, "structure_after_r2SCAN": {"cell_angstrom": [10.5, 10.5, 30.0], "elements": "O O Si O O O O O O Si Si O Si Si Si O O O Si O O O Si O O O Si Si O O Si O O O Si O Si O O Si O O O O O Si O Si O Si Si O O Si Si Si O O O O O Si O O O O Si Si O O O O Hf Hf O Hf O O Hf O Hf O O Hf Hf O Hf O Hf O O O O O O Hf O O O O O Hf O Hf O O Hf Hf O O Hf O O O O O O O O O Hf O O O O Hf O O Hf Hf Hf O O Hf O Hf Hf O O O O O Hf O Th O O Th O O O O O O Th O O O O Th O Th O O Th Th O Th", "tags": "100001000111110101000100000111101001000111011101100111001001000100101010111212121111222121222211111122111121212122212122121122121111222222221122111111111111111111111111", "positions_angstrom": [[5.26, 4.147, 10.443], [2.27, 1.735, 8.663], [4.449, 5.534, 6.465], [8.019, 7.15, 5.472], [8.524, 3.012, 6.697], [0.486, 4.598, 10.764], [5.318, 6.712, 5.724], [0.569, 9.319, 8.913], [6.514, 10.289, 7.963], [2.898, 0.793, 9.814], [1.923, 6.999, 12.376], [5.688, 8.617, 9.864], [0.362, 1.918, 14.919], [2.564, 9.97, 12.25], [6.81, 8.898, 8.78], [7.838, 1.402, 12.549], [5.598, 1.404, 6.1], [8.323, 9.034, 9.403], [6.651, 0.181, 6.365], [6.735, 7.722, 7.67], [9.37, 0.597, 8.116], [5.005, 0.429, 18.386], [8.494, 4.187, 7.81], [1.124, 5.967, 8.588], [9.398, 8.479, 7.163], [2.342, 7.92, 7.441], [1.857, 1.486, 7.075], [9.674, 3.703, 10.511], [5.391, 7.258, 12.083], [2.936, 6.485, 13.525], [9.414, 1.145, 12.184], [7.057, 4.287, 8.51], [7.746, 9.84, 14.334], [2.818, 5.676, 6.371], [5.484, 4.293, 8.855], [4.065, 1.733, 10.43], [4.62, 2.615, 6.598], [8.17, 0.663, 5.928], [8.886, 5.684, 7.393], [5.398, 8.726, 11.436], [1.634, 8.624, 12.41], [3.56, 3.352, 12.385], [1.88, 10.378, 6.843], [6.573, 9.66, 12.027], [1.483, 3.049, 14.591], [1.693, 5.296, 9.972], [4.791, 5.529, 8.06], [3.89, 3.326, 10.826], [3.995, 9.47, 11.724], [1.972, 9.331, 8.076], [1.638, 6.504, 7.122], [9.832, 2.17, 11.011], [0.473, 6.489, 12.891], [8.377, 5.121, 12.981], [9.27, 1.555, 6.793], [6.573, 7.714, 6.05], [2.27, 6.522, 10.882], [0.367, 1.914, 6.516], [4.869, 4.063, 5.865], [5.639, 0.815, 13.956], [4.868, 2.918, 8.199], [9.285, 6.987, 6.511], [3.149, 9.836, 9.068], [9.484, 4.584, 14.078], [9.59, 3.572, 8.838], [6.321, 9.27, 5.578], [6.935, 0.222, 13.185], [9.541, 9.507, 8.419], [1.956, 0.446, 11.108], [3.066, 2.214, 6.278], [2.812, 4.136, 9.879], [0.346, 6.641, 6.12], [4.958, 4.307, 19.942], [8.395, 4.08, 19.932], [10.13, 2.911, 20.035], [3.108, 0.492, 22.483], [6.571, 0.258, 20.389], [8.358, 9.584, 22.004], [4.756, 9.559, 19.904], [6.607, 7.179, 24.017], [1.475, 3.898, 19.889], [6.277, 8.321, 19.522], [10.001, 5.518, 20.296], [6.616, 1.746, 18.576], [10.108, 5.74, 22.494], [3.104, 4.366, 23.968], [8.361, 3.075, 23.59], [1.414, 5.33, 18.509], [4.859, 8.327, 23.588], [1.002, 7.89, 18.672], [1.359, 6.856, 22.202], [4.856, 1.61, 22.197], [4.858, 6.858, 22.199], [3.106, 9.616, 23.951], [10.106, -0.187, 20.089], [8.131, 9.435, 19.827], [5.209, 3.267, 18.156], [6.681, 1.882, 16.45], [4.597, 8.53, 14.919], [3.195, 8.202, 20.201], [10.106, 7.178, 24.017], [3.108, 5.739, 22.494], [3.093, 0.294, 20.364], [2.924, 6.823, 18.656], [3.124, 5.451, 20.384], [3.309, 2.943, 19.759], [6.607, 5.742, 22.491], [3.218, 1.651, 18.042], [10.112, 1.925, 24.01], [1.397, 2.627, 18.232], [8.358, 8.33, 23.589], [3.705, 8.495, 17.654], [8.363, 4.334, 22.011], [1.362, 1.61, 22.192], [1.353, 9.582, 22.004], [6.649, 2.979, 20.209], [6.61, 9.622, 23.96], [8.236, 5.31, 18.239], [4.863, 9.583, 22.005], [10.113, 4.368, 23.968], [1.549, 9.479, 19.857], [3.108, 1.922, 24.017], [6.66, 5.544, 20.323], [8.344, 2.834, 18.215], [4.853, 4.332, 22.011], [4.857, 3.075, 23.592], [6.845, 8.058, 16.755], [6.608, 4.369, 23.962], [4.366, 4.631, 16.734], [6.777, 6.777, 18.23], [10.113, 6.377, 18.41], [8.694, 7.778, 18.882], [8.356, 6.859, 22.2], [10.11, 0.491, 22.484], [6.608, 1.928, 24.013], [1.358, 8.326, 23.588], [6.608, 0.493, 22.485], [3.11, 7.176, 24.02], [10.107, 9.62, 23.959], [8.359, 1.61, 22.197], [3.799, 0.559, 16.18], [8.041, 0.146, 18.243], [1.361, 3.074, 23.59], [1.358, 4.33, 22.009], [3.743, 2.217, 14.305], [8.272, 6.765, 13.01], [4.798, 5.867, 18.496], [2.443, 9.258, 15.893], [9.644, 10.07, 11.951], [10.23, 1.467, 13.532], [4.467, 4.422, 14.764], [0.78, 0.642, 15.854], [9.76, 2.575, 15.952], [3.276, 2.992, 16.526], [7.998, 3.971, 15.997], [10.014, 5.634, 16.514], [2.922, 6.037, 16.511], [6.262, 5.462, 16.404], [0.629, 7.947, 15.148], [5.985, 10.019, 16.082], [2.611, 0.155, 13.707], [5.295, 6.487, 14.086], [8.563, 4.456, 11.479], [7.013, 4.694, 13.789], [9.652, 8.451, 13.47], [1.063, 5.443, 14.96], [1.773, 0.06, 18.158], [10.151, 1.364, 18.044]]}, "run_times": ["melt and quench of 2 cells with the learned potential PET-MAD, 64 runs (168 atoms): 2,776 to 5,001 s each on 4 vCPUs (AMD EPYC, Intel Xeon).", "r²SCAN relaxation, 127 runs (168 atoms): 162 to 802 s each on 16 vCPUs (AMD EPYC, Intel Xeon).", "HSE06 single point, 4 runs (168 atoms): 509 to 933 s each on 16 vCPUs (AMD EPYC, Intel Xeon)."]}